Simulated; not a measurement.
{"formula": "NaBaP3O9", "space_group": "P2_12_12_1", "property": "point defect", "of": {"defect": "O vacancy", "site": ["O", "4a", 0.1845, 0.6931, 0.1271]}, "method": {"name": "r²SCAN supercell at one k-point, searched from several starting structures in PBEsol, corrected for its size, and set against HSE06's band edges", "program": "VASP 6.6.1, with our DFT code for the band edges and the permittivity, and pydefect 0.10.1 for the correction", "known_error": "Seven anion vacancies' levels were 0.6 eV from measured ones on average; formation energies were 0.5 eV off for Schottky and Frenkel pairs, nearly all in halides, and a like calculation of neutral oxygen vacancies was 0.8 eV off."}, "notes": ["The remaining notes are on the crystal's structure and ground state.", "The gap in r²SCAN is typically 20 to 30% too narrow, by our tests."], "caution": "Some of these results are doubtful; see the notes after them.", "structure": {"cell": {"a": 5.773, "b": 11.09, "c": 12.32}, "sites": [["Na", "4a", 0.102, 0.0245, 0.3647], ["Ba", "4a", 0.0965, 0.3925, 0.4176], ["P", "4a", 0.09, 0.2996, 0.6854], ["P", "4a", 0.1022, 0.6512, 0.6438], ["P", "4a", 0.115, 0.9121, 0.6292], ["O", "4a", 0.0106, 0.0611, 0.9275], ["O", "4a", 0.0218, 0.999, 0.5481], ["O", "4a", 0.0846, 0.1805, 0.7593], ["O", "4a", 0.0816, 0.4028, 0.7766], ["O", "4a", 0.1062, 0.7785, 0.58], ["O", "4a", 0.1224, 0.8038, 0.8846], ["O", "4a", 0.1576, 0.062, 0.1807], ["O", "4a", 0.169, 0.3741, 0.1943], ["O", "4a", 0.1845, 0.6931, 0.1271]], "relaxed_in": "r²SCAN", "starting_structure": "a measured one from the Crystallography Open Database"}, "values": {"host_band_gap_eV": 7.45, "stable_charges": [2, 0], "further_charges_may_be_stable": true, "transition_levels": [{"charges": "+2/0", "above_valence_band_eV": 2.61, "below_conduction_band_eV": 4.84}], "formation_energy_with_fermi_level_at_valence_band_top_eV": {"+2": -4.07, "+1": -1.03, "0": 1.16}, "formation_energy_with_fermi_level_in_mid_gap_eV": 1.16, "growth_for_these_energies": {"favours_the_defect": "most", "chemical_potentials_from_elements_at_0_K_eV": {"O": -3.25}, "in_equilibrium_with": ["elemental P", "solid NaPO₃ from the Materials Project", "solid Ba₂P₂O₇ from the Materials Project"]}, "opposite_growth": {"chemical_potentials_from_elements_at_0_K_eV": {"O": -1.1}, "in_equilibrium_with": ["O₂ gas at 1000 K and 1 bar"], "adds_to_formation_energy_eV": 2.15}, "capture_of_a_carrier": {"charge_before": 2, "captures": "electron", "zero_phonon_line_eV": 4.42, "relaxation_energy_eV": 3.61, "mean_phonon_energy_meV": 13, "huang_rhys_factor": 280.5, "classical_barrier_to_nonradiative_capture_eV": 0.05, "emission_peak_if_radiative_eV": null, "emission_width_at_300_K_eV": null}}, "ground_state": {"method": "r²SCAN", "program": "our DFT code", "energy_above_hull_meV_per_atom": 0, "magnetic_order": "none"}, "notes_on_the_results": {"notes": ["Charges from +2 to 0 were calculated, in a supercell of 112 atoms whose images lie 11.5 Å apart. There, at one mean-value k-point, away from Γ, VASP relaxed eight defect structures with PBEsol, and then, with r²SCAN, the best at each charge that the defect held. A relaxation stops, often at its first step in the second functional, once it is predicted to gain under 4 meV more in the first or 8 meV in the second, and that gain is counted. One that runs out of steps may have up to 50 meV left. The size correction (after Kumagai and Oba) uses a static permittivity of 5.9 to 6.4 by axis. Of two sites it is on the one that is lowest at a charge of +2, by 1.02 eV in PBEsol. Its other charges were started only there, and on another site its levels may differ. Of the nine sites that O has, only three were calculated.", "Aligned by the mean electrostatic potential, HSE06's valence-band top lies 0.85 eV below r²SCAN's, and its conduction-band bottom 0.31 eV above r²SCAN's, whose gap is 6.29 eV with the supercell's settings. Unless it is said below, a deep level stays put while those edges move, so its depth changes by that edge's shift.", "The level (+2/0) takes more than one electron at once (negative U), and there the charge +1 lies 0.42 eV higher.", "At a charge of +2, one O atom nearby moves 3.0 Å, into the empty site (so that the vacancy is then on that atom's site), and then has 1 P at 1.47 Å. At a charge of 0, its nearest P (at first 1.49 Å away) moves about 0.2 Å inwards.", "At a charge of +2 the defect can capture an electron from the conduction-band bottom, which frees 4.42 eV. The atoms then move, by 12.1 amu^½ Å in mass-weighted distance, and give 3.61 eV to phonons, so the emission peaks at 0.81 eV. Of that relaxation, 0.35 eV is the correction for the cell's size, mostly for the ions' polarisation beyond it. The motion and its forces are only those within the cell. By the forces that set off that motion, the phonons' mean energy is 13 meV, and so the Huang–Rhys factor is 281. That makes the band 0.51 eV wide at half its height in the cold, and 1.03 eV at 300 K. The two states' parabolas cross 0.05 eV up, which is the classical barrier to capture without light. Any error in HSE06's gap passes into these energies. This capture is at the level (+2/+1), 3.03 eV above the valence-band top and 4.42 eV below the conduction-band bottom. That isn't among the levels above, since the state at a charge of +1 misses being stable by 0.42 eV where it comes nearest. In that state, with one unpaired electron and 63% of the atoms' spin on one P and one O, one O atom nearby moves 2.6 Å, into the empty site (so that the vacancy is then on that atom's site), and then has 1 P at 1.49 Å. Stiff modes rule the phonons' mean energy, so the Huang–Rhys factor is a lower bound. By these energies so much of what the capture frees goes to phonons that it would hardly give light, so its peak and width are only for information. The electron is taken from its band's edge, though by this method it first traps itself in this crystal, by 1.86 eV, which would lower the zero-phonon line by as much. In our tests in GaN, this method's emission peaks were 0.15 to 0.9 eV too low.", "It didn't settle on every site, so a lower one may have been missed. No run was made at a negative charge, since the search stops where PBEsol shows no level of the defect's own for more electrons, so such a state isn't ruled out.", "O₂ is taken as no richer than at 1000 K and 1 bar, and all else is at 0 K. With the Fermi level less than 2.03 eV above the valence-band top its energy is below zero, so it would form until it had pushed the Fermi level back.", "At a charge of +2 the vacancy has moved from the site that is named to a neighbouring one, which may be of another kind. Only the nearest neighbours are listed, so longer bonds may be left out. HSE06 often makes so wide a gap too narrow, by a few tenths of an eV or, in the widest, by over 2 eV, so levels may lie further from one edge or both than is given, and one just inside the true gap may be missed. The edges' error also passes into the formation energies of charged states, and of those with a shallow or localised carrier."]}, "run_times": {"this_property": ["Our DFT code, r²SCAN single point (56 atoms, 12 k-points): 51 s on 4 vCPUs (AMD EPYC).", "Our DFT code, HSE06 single point with band energies (56 atoms, 8 k-points, bands at 2 k-points): 4.3 min on 32 vCPUs (AMD EPYC).", "Our DFT code, r²SCAN single point with band energies (56 atoms, 45 k-points, bands at 4 k-points): 24 s on 16 vCPUs (AMD EPYC).", "Our DFT code, r²SCAN DFPT Γ-point phonons, permittivity and Born charges with their ground state (56 atoms, 12 k-points, further k-points of its own for the field's response): 4.7 min on 16 vCPUs (AMD EPYC).", "pydefect, finite-size charge corrections, 9 runs: 2 to 4 s each on 4 vCPUs (AMD EPYC), summing to 24 s.", "Its runs, timed or not, include those on the perfect crystal, and any on an element, but not those behind its hull of competing phases."]}}